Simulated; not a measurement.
{"material": "amorphous SiO₂/largely crystalline HfO₂ with an oxide layer of 75% Ti and 25% Tc", "family": "dipole layers between amorphous silica and largely crystalline hafnia", "design": {"dopant": "Tc", "codopant": "Ti", "share": 75}, "added_cations_1e14_per_cm2": {"Tc": 1.81, "Ti": 5.44}, "method": "Learned potentials made this structure. NEP89 quenched the two films, and PET-MAD relaxed them, and then, with every mass set to 25 u, melted the middle of the stack at 5000 K, held it at 3200 K for 4.5 ps, cooled it to 1400 K in 9 ps and then to 100 K, and relaxed it. r²SCAN at 500 eV (PAW, Γ point, dipole correction) then relaxed it for up to 12 steps, towards 0.12 eV/Å. Atoms tagged 0 stayed where the potentials put them, and those tagged 2 moved as one body. The undoped stacks' and crystalline oxides' values were calculated beforehand in the DFT code, with the same PAW files. A threshold shift is the vacuum step of a blank, which is the same stack with a layer of HfO₂, less this stack's. In trials with Tc alone, no chain of bonds joined the silica to the hafnia in 8 of 11 cells. The shift of such a cell is that of two separate faces with the oxide between them, and not of a bonded gate stack.", "check_against_measurements": "This method missed its check: for six elements, differences between mean shifts were 0.32 V off, where 0.25 was allowed and predicting no change gives 0.44. That supports a large change's direction, and not its size. The other quantities are unchecked. No measured shift was compared for Tc. Measured with Ti alone, in other stacks: about +0.25 V for 1 nm of its oxide (Maeng et al., Applied Physics Letters 96, 082905, 2010).", "limits": "There is no silicon channel, gate metal or fixed charge, and the layer was put at the interface by hand. The potentials have no explicit long-range electrostatics. PET-MAD's energies favour large dipoles more than r²SCAN's do, so it probably exaggerates differences between layers. The slab's free faces can set its gap. The melt's height is fixed by an assumed volume for each oxide, which the added thickness mostly repeats.", "note": "This is one small glass. Its step scatters from glass to glass by 0.6 to 1.2 V, depending on the layer, so only the mean of many is a prediction. A state's shares are as the DFT code divides it among the atoms, and another division would give other shares.", "zero_of_the_shifts": "The blank only adds HfO₂ to HfO₂, which should shift nothing, yet its vacuum step lies 0.26 ± 0.05 V from that of the stack with no layer, for an unknown cause. So the zero of these shifts is unsure by about that much, and those from the blank were mostly more negative than the measured ones.", "threshold_shift_of_all_cells_V": {"mean": -0.349, "standard_error": 0.079, "cells": 114, "mean_from_the_stack_with_no_layer": -0.101}, "r2SCAN": {"vacuum_step_hafnia_less_silica_eV": -1.512, "slab_gap_eV": 1.082, "highest_filled_state_shares": {"Si": 0.04, "O": 0.95, "Hf": 0.0, "Ti": 0.01, "Tc": 0.0}, "lowest_empty_state_shares": {"Si": 0.0, "O": 0.48, "Hf": 0.02, "Ti": 0.01, "Tc": 0.49}, "threshold_shift_V": -0.329, "largest_force_left_eV_per_angstrom": 0.096, "dopants": {"Tc": {"effective_coordination_number": 4.01, "oxygen_bond_angstrom": 1.744, "share_of_its_oxygens_on_Si": 0.22, "share_of_its_oxygens_on_Hf": 0.33}, "Ti": {"effective_coordination_number": 4.73, "oxygen_bond_angstrom": 1.906, "share_of_its_oxygens_on_Si": 0.39, "share_of_its_oxygens_on_Hf": 0.61}}, "Si_O_Si_bridges": 42, "oxygens_on_one_Si": 13, "O_O_bonds": 0}, "structure_from_the_learned_potentials": {"cell_angstrom": [10.5, 10.5, 30.0], "elements": "Si O O O O Si Si O O O Si O Si O O Si Si O Si Si O O O O O O O Si O O Si O O O O O O O Si O Si Si O O Si O Si O O O O Si O O O O Si O O O Si O O Si O O Si O O Si Si Si O O O O Hf O O Hf Hf O O O O O Hf O O O O O Hf O O O Hf O O O O O O Hf O O Hf Hf Hf O O O O O Hf O O Hf Hf Hf O O Hf O O Hf O O O O Hf Hf O O Hf O Hf O Hf Hf O Hf Hf O O O O O O Ti Ti O O O O O O Ti Ti O O O O O Tc O O Ti Ti O Tc", "tags": "111110100100100011010101010011010011110010011010100100100001111001011011112111211211121112121122212211112122121221111112222221212122112222122222111111111111111111111111111", "positions_angstrom": [[9.109, 4.711, 14.611], [10.006, 9.37, 11.698], [1.968, 8.368, 11.187], [9.692, 0.328, 18.56], [7.869, 0.167, 15.197], [1.683, 9.349, 6.001], [9.272, 6.638, 9.712], [3.358, 4.165, 8.596], [4.925, 0.256, 5.758], [8.497, 7.862, 10.404], [9.61, 0.079, 6.185], [5.833, 0.377, 8.225], [0.682, 1.726, 12.819], [0.012, 7.313, 8.877], [5.95, 8.423, 5.429], [5.747, 9.278, 8.495], [7.818, 1.825, 10.04], [1.814, 2.298, 13.829], [7.364, 8.308, 6.273], [4.78, 1.527, 10.952], [2.105, 6.207, 7.844], [10.326, 9.764, 15.443], [8.967, 1.576, 6.007], [9.141, 4.78, 12.991], [4.511, 8.769, 7.55], [5.72, 8.978, 10.056], [7.072, 8.589, 7.856], [4.584, 9.181, 5.956], [6.223, 1.944, 10.377], [0.28, 2.986, 11.844], [1.116, 0.447, 8.306], [4.424, 2.54, 12.261], [8.209, 4.13, 6.697], [3.106, 8.949, 5.278], [1.784, 2.305, 16.733], [2.05, 5.002, 14.022], [8.427, 3.022, 10.969], [4.724, 0.085, 11.643], [8.014, 2.541, 6.929], [8.266, 6.064, 8.598], [9.491, 0.602, 15.101], [0.682, 6.831, 7.472], [0.907, 7.991, 6.394], [9.75, 1.616, 16.28], [5.445, 9.069, 11.757], [1.533, 2.036, 8.291], [9.54, 4.041, 11.589], [8.243, 2.182, 8.501], [2.137, 5.766, 10.718], [2.145, 10.183, 7.313], [6.48, 2.259, 6.521], [1.028, 9.687, 11.221], [10.131, 0.107, 7.742], [10.202, 5.732, 6.816], [7.563, 4.59, 15.039], [7.892, 6.78, 6.104], [8.597, 5.654, 7.048], [3.987, 2.076, 7.331], [8.492, 9.428, 5.865], [9.74, 5.334, 10.598], [2.004, 6.213, 15.093], [3.822, 6.719, 9.47], [8.313, 0.288, 10.34], [5.31, 1.259, 6.962], [0.48, 10.253, 5.307], [3.604, 1.873, 9.903], [3.064, 2.584, 8.529], [1.144, 10.321, 9.753], [4.358, 7.769, 11.769], [2.675, 5.5, 9.164], [3.126, 7.224, 10.865], [8.485, 9.328, 11.109], [9.747, 4.019, 17.842], [1.504, 2.666, 19.406], [1.877, 9.277, 22.909], [8.84, 8.945, 19.72], [7.137, 8.629, 18.488], [6.838, 7.591, 20.224], [8.875, 9.277, 22.907], [2.945, 0.763, 17.378], [3.15, 4.038, 19.64], [3.627, 8.951, 24.721], [5.243, 7.798, 18.266], [3.868, 3.344, 15.032], [3.261, 7.689, 20.3], [1.872, 1.304, 22.707], [0.196, 5.78, 17.843], [0.234, 0.203, 21.054], [4.623, 5.139, 18.956], [5.376, 4.025, 22.907], [6.982, 0.237, 21.029], [8.877, 4.029, 22.91], [4.951, 6.677, 20.166], [7.186, 9.224, 12.109], [3.626, 1.258, 24.661], [0.125, 6.51, 24.672], [3.628, 10.39, 23.191], [3.914, 1.375, 18.973], [7.126, 6.509, 24.667], [1.877, 4.029, 22.906], [0.085, 5.658, 21.193], [9.05, 2.502, 19.72], [3.723, 0.008, 21.119], [5.27, 1.451, 20.578], [0.129, 3.699, 24.72], [7.486, 5.225, 20.944], [5.376, 7.805, 24.297], [0.125, 10.392, 23.192], [10.469, 2.198, 18.02], [7.125, 3.699, 24.722], [3.612, 2.672, 21.041], [0.125, 8.953, 24.72], [8.874, 1.305, 22.71], [3.217, 9.51, 16.624], [7.817, 4.161, 19.274], [5.402, 9.037, 13.522], [9.856, 1.197, 13.631], [8.855, 0.677, 20.435], [8.921, 6.969, 20.697], [8.875, 7.805, 24.298], [8.877, 6.556, 22.713], [3.627, 6.509, 24.669], [5.375, 2.553, 24.297], [5.374, 1.304, 22.711], [0.126, 1.259, 24.664], [2.149, 1.094, 20.574], [7.124, 8.95, 24.722], [9.043, 6.076, 18.992], [5.374, 6.552, 22.714], [1.552, 5.26, 16.399], [8.876, 2.554, 24.296], [1.875, 7.806, 24.301], [1.677, 10.438, 18.778], [5.987, 9.54, 16.11], [0.126, 5.144, 23.198], [5.377, 9.275, 22.905], [3.627, 5.143, 23.196], [7.127, 1.258, 24.668], [4.528, 8.094, 16.41], [7.126, 5.141, 23.195], [1.875, 6.556, 22.716], [1.876, 2.554, 24.293], [7.127, 10.392, 23.194], [3.626, 3.7, 24.721], [3.414, 6.828, 15.46], [8.553, 8.076, 14.29], [4.908, 1.394, 16.72], [0.211, 7.918, 17.537], [6.05, 1.853, 14.444], [0.185, 9.197, 18.88], [7.411, 6.045, 16.231], [9.411, 5.955, 15.763], [10.299, 3.681, 14.961], [7.42, 2.341, 16.889], [6.358, 2.864, 19.761], [1.445, 0.454, 12.158], [0.894, 7.338, 14.763], [9.873, 8.009, 15.528], [1.577, 3.568, 15.126], [6.984, 5.156, 17.678], [6.157, 7.161, 15.358], [1.71, 5.53, 19.162], [3.42, 5.347, 21.132], [6.843, 0.169, 18.23], [4.409, 2.084, 14.018], [0.493, 7.968, 20.272], [8.108, 7.812, 16.995], [1.782, 6.68, 20.753], [6.848, 8.805, 14.506], [3.678, 0.642, 14.439], [6.569, 0.939, 16.568]]}, "structure_after_r2SCAN": {"cell_angstrom": [10.5, 10.5, 30.0], "elements": "Si O O O O Si Si O O O Si O Si O O Si Si O Si Si O O O O O O O Si O O Si O O O O O O O Si O Si Si O O Si O Si O O O O Si O O O O Si O O O Si O O Si O O Si O O Si Si Si O O O O Hf O O Hf Hf O O O O O Hf O O O O O Hf O O O Hf O O O O O O Hf O O Hf Hf Hf O O O O O Hf O O Hf Hf Hf O O Hf O O Hf O O O O Hf Hf O O Hf O Hf O Hf Hf O Hf Hf O O O O O O Ti Ti O O O O O O Ti Ti O O O O O Tc O O Ti Ti O Tc", "tags": "111110100100100011010101010011010011110010011010100100100001111001011011112111211211121112121122212211112122121221111112222221212122112222122222111111111111111111111111111", "positions_angstrom": [[9.307, 4.8, 14.532], [10.042, 9.421, 11.711], [1.978, 8.373, 11.156], [9.945, 0.483, 18.483], [8.045, 0.26, 14.999], [1.683, 9.349, 6.001], [9.28, 6.636, 9.699], [3.358, 4.165, 8.596], [4.925, 0.256, 5.758], [8.533, 7.853, 10.442], [9.61, 0.079, 6.185], [5.833, 0.377, 8.225], [0.849, 1.81, 12.703], [0.012, 7.313, 8.877], [5.95, 8.423, 5.429], [5.747, 9.278, 8.495], [7.852, 1.823, 10.037], [1.987, 2.434, 13.676], [7.364, 8.308, 6.273], [4.812, 1.542, 10.916], [2.105, 6.207, 7.844], [10.5, 9.898, 15.297], [8.967, 1.576, 6.007], [9.33, 4.78, 12.916], [4.511, 8.769, 7.55], [5.743, 8.975, 10.062], [7.072, 8.589, 7.856], [4.584, 9.181, 5.956], [6.261, 1.967, 10.378], [0.432, 3.008, 11.669], [1.116, 0.447, 8.306], [4.453, 2.579, 12.202], [8.209, 4.13, 6.697], [3.106, 8.949, 5.278], [1.924, 2.394, 16.611], [2.229, 5.117, 13.929], [8.509, 2.985, 10.977], [4.75, 0.107, 11.628], [8.014, 2.541, 6.929], [8.266, 6.064, 8.598], [9.653, 0.731, 14.981], [0.682, 6.831, 7.472], [0.907, 7.991, 6.394], [9.838, 1.714, 16.202], [5.416, 9.066, 11.734], [1.533, 2.036, 8.291], [9.646, 4.027, 11.506], [8.243, 2.182, 8.501], [2.133, 5.773, 10.714], [2.145, 10.183, 7.313], [6.48, 2.259, 6.521], [1.067, 9.706, 11.219], [10.131, 0.107, 7.742], [10.202, 5.732, 6.816], [7.755, 4.716, 14.941], [7.892, 6.78, 6.104], [8.597, 5.654, 7.048], [3.987, 2.076, 7.331], [8.492, 9.428, 5.865], [9.787, 5.313, 10.516], [2.175, 6.323, 15.006], [3.832, 6.709, 9.46], [8.316, 0.276, 10.338], [5.31, 1.259, 6.962], [0.48, 10.253, 5.307], [3.618, 1.858, 9.888], [3.064, 2.584, 8.529], [1.14, 10.334, 9.754], [4.347, 7.758, 11.751], [2.675, 5.5, 9.164], [3.118, 7.217, 10.842], [8.528, 9.335, 11.114], [9.893, 4.193, 17.75], [1.681, 2.81, 19.257], [2.05, 9.46, 22.805], [9.021, 9.113, 19.622], [7.385, 8.701, 18.382], [7.006, 7.72, 20.105], [9.048, 9.46, 22.804], [3.122, 0.896, 17.307], [3.319, 4.208, 19.502], [3.8, 9.134, 24.618], [5.472, 7.993, 18.091], [4.012, 3.39, 14.98], [3.4, 7.863, 20.114], [2.045, 1.487, 22.604], [0.356, 5.955, 17.73], [0.414, 0.382, 20.96], [4.759, 5.343, 18.8], [5.549, 4.208, 22.804], [7.144, 0.433, 20.885], [9.05, 4.212, 22.807], [5.088, 6.86, 20.012], [7.226, 9.227, 12.134], [3.798, 1.441, 24.558], [0.298, 6.693, 24.568], [3.8, 10.573, 23.087], [4.121, 1.596, 18.85], [7.299, 6.692, 24.563], [2.05, 4.212, 22.802], [0.262, 5.815, 21.072], [9.194, 2.639, 19.572], [3.899, 0.214, 21.004], [5.436, 1.667, 20.494], [0.302, 3.882, 24.617], [7.705, 5.38, 20.84], [5.548, 7.988, 24.194], [0.298, 10.575, 23.088], [10.625, 2.37, 17.894], [7.298, 3.882, 24.619], [3.763, 2.87, 20.934], [0.298, 9.136, 24.617], [9.046, 1.488, 22.607], [3.414, 9.63, 16.59], [8.002, 4.335, 19.172], [5.399, 9.03, 13.471], [10.013, 1.367, 13.536], [9.039, 0.831, 20.334], [9.107, 7.127, 20.605], [9.048, 7.988, 24.194], [9.05, 6.739, 22.61], [3.8, 6.692, 24.566], [5.548, 2.736, 24.193], [5.546, 1.487, 22.607], [0.298, 1.442, 24.56], [2.313, 1.28, 20.49], [7.297, 9.133, 24.618], [9.2, 6.298, 18.86], [5.546, 6.735, 22.61], [1.726, 5.365, 16.304], [9.049, 2.737, 24.193], [2.048, 7.989, 24.197], [1.915, 10.549, 18.724], [6.097, 9.725, 15.807], [0.299, 5.327, 23.094], [5.55, 9.458, 22.802], [3.8, 5.326, 23.092], [7.3, 1.441, 24.564], [4.706, 8.24, 16.239], [7.299, 5.324, 23.092], [2.047, 6.739, 22.613], [2.049, 2.737, 24.19], [7.3, 10.575, 23.09], [3.799, 3.883, 24.617], [3.589, 6.926, 15.381], [8.729, 8.15, 14.143], [5.115, 1.45, 16.653], [0.409, 8.083, 17.447], [6.096, 1.787, 14.26], [0.407, 9.353, 18.801], [7.589, 6.174, 16.098], [9.6, 6.069, 15.656], [10.484, 3.773, 14.926], [7.51, 2.469, 16.457], [6.513, 3.071, 19.63], [1.553, 0.466, 12.135], [1.071, 7.453, 14.681], [10.025, 8.143, 15.398], [1.77, 3.68, 15.024], [7.156, 5.331, 17.568], [6.353, 7.292, 15.214], [1.86, 5.681, 19.043], [3.591, 5.531, 21.006], [7.175, 0.266, 17.969], [4.441, 2.096, 13.945], [0.657, 8.128, 20.204], [8.315, 7.969, 16.818], [1.952, 6.823, 20.655], [7.001, 8.889, 14.27], [3.662, 0.698, 14.434], [6.755, 0.985, 16.376]]}, "run_times": ["melt and quench of 2 cells with the learned potential PET-MAD, 64 runs (171 atoms): 2,274 to 5,690 s each on 4 vCPUs (AMD EPYC, Intel Xeon).", "r²SCAN relaxation, 128 runs (171 atoms): 137 to 883 s each on 16 vCPUs (AMD EPYC, Intel Xeon).", "HSE06 single point, 3 runs (171 atoms): 1,009 to 1,162 s each on 16 vCPUs (AMD EPYC)."]}